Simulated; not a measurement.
{"formula": "Ba3SrGa", "space_group": "P4_2/mnm", "property": "magnetic ground state among collinear orders", "method": {"name": "r²SCAN", "program": "dft", "known_error": "On metals with no moment on V to Ni or in an f shell in our tests, it told rightly whether a magnet has a net moment or is an antiferromagnet in 4 of 7, gave moments to 7 of 18 that have no magnetic order, and made weak magnets' moments several times too large. Its competing phases and elements may have used any of our builds. Put on one zero, their energies agreed within 0.13 meV per atom in nine of ten, but about one magnetic run in fifty ended in another state."}, "notes": ["The moments are spins alone, and a site's is that within a sphere whose radius is about 0.4 of its atom's shortest bond.", "A label such as Ba1 counts that element's sites, in the structure's order."], "caution": "Some of these results are doubtful; see the notes after them.", "structure": {"cell": {"a": 13.673, "c": 5.416}, "sites": [["Ba", "4f", 0.1038, 0.1038, 0], ["Ba", "8i", 0.1844, 0.4869, 0], ["Sr", "4g", 0.1861, 0.8139, 0], ["Ga", "4f", 0.4328, 0.4328, 0]], "relaxed_in": "r²SCAN", "starting_structure": "a calculated one from the Alexandria database"}, "values": {"magnetic_order": "antiferromagnetic", "kind_of_order_is_decided_in_this_method": true, "net_moment_μB_per_formula_unit": 0.0}, "ground_state": {"method": "r²SCAN", "program": "dft", "energy_above_hull_meV_per_atom": 37}, "notes_on_the_results": {"notes": ["By their coarse meshes of k-points, the list's energies can be several meV off.", "Spins are parallel out to 4.12 Å, and opposed in half of the Ba1–Sr pairs at 4.88 Å and in all of the Ba1–Ba1 pairs at 5.42 Å. The spins form (001) layers 2.7 Å apart, two up and two down. Only some starts reach its moments, and DFT often gives such a metal moments that the real one lacks, so this one's may not be real.", "This is the lowest state found from seven collinear starts. The list's distances and energies, per magnetic atom, are from rougher runs with fewer k-points, on the structure relaxed from parallel spins. With the two compared states relaxed and with the full k-points, this state lies 11.0 meV per magnetic atom below parallel spins. Most of the moment lies outside the spheres of the atoms that count as magnetic, so these energies aren't couplings between those atoms' spins. The atoms that count as magnetic here are 1/3 of the Ba and all of the Sr.", "In its magnetic order, a distortion shifts atoms by up to 0.03 Å, which is averaged out in the structure that is given."]}}